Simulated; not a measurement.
{"formula": "HfTiSi4", "space_group": "Amm2", "property": "optical response and colour of a metal", "method": {"name": "r²SCAN", "program": "dft", "known_error": "In our tests on 21 metals, its reflectance near 633 nm missed the measured one by 4 percentage points in the median, but by 19 to 28 in copper, TiN and AuAl₂, and in an earlier test by 38 in VN."}, "notes": ["The spectrum is that of independent particles, without local fields or spin–orbit coupling. The free electrons' damping isn't calculated, but taken as 0.1 eV. The transitions between bands are smeared by 0.1 eV, and their lifetimes, which would smooth peaks and dips, are left out.", "A reflectance is a flat surface's at normal incidence, and the colour is that of its mirror reflection in daylight. They and ε are means over polarisations. The film is free-standing and has that mean ε, and the sunlight is AM1.5G. The sphere is far smaller than the wavelength, and a value for a range is a mean over photon energy.", "The lowest plasmon is taken as the first energy at which ε₁ rises through zero with an ε₂ under 2, or under 5 if that zero is sharp. The strongest peak of energy loss can lie far higher. Over 8 eV ε₁ often grazes zero, so the plasmon can be many eV wide, and another zero could have counted. Its energy hasn't been tested against measurement."], "values": {"unscreened_plasma_energy_of_free_electrons_eV": 2.91, "least_unscreened_plasma_energy_over_polarisations_eV": 1.99, "polarisation_of_plasmon_and_onset": "along a", "lowest_plasmon_eV": 19.02, "interband_onset_eV": null, "reflectance_percent": {"450 nm": 51, "550 nm": 52, "633 nm": 52, "650 nm": 53}, "permittivity_at_633_nm": {"ε1": 11, "ε2": 24}, "interband_ε2": {"0.5 eV": 65, "0.75 eV": 36, "1 eV": 30, "1.25 eV": 26, "1.5 eV": 23, "2 eV": 24, "3 eV": 20, "5 eV": 16}, "colour_CIELAB": {"L*": 77, "a*": -1, "b*": 1, "C*": 1}, "sunlight_absorbed_by_an_opaque_piece_percent": 46, "daylight_through_a_10_nm_film_percent": 18, "width_of_hyperbolic_range_eV": 0.0, "absorption_of_a_small_sphere_in_water_um2_per_um3": {"400 to 700 nm": 9.4, "700 to 1350 nm": 4.1}, "mean_interband_ε2_from_800_to_2500_nm": 33}, "structure": {"cell": {"a": 3.603, "b": 3.59, "c": 14.104}, "sites": [["Hf", "2a", 0, 0, 0], ["Ti", "2b", 0.5, 0, 0.2095], ["Si", "2a", 0, 0, 0.3502], ["Si", "2a", 0, 0, 0.669], ["Si", "2b", 0.5, 0, 0.5583], ["Si", "2b", 0.5, 0, 0.8504]], "relaxed_in": "r²SCAN", "starting_structure": "a calculated one, made by putting other elements into a structure from the Materials Project or the Crystallography Open Database and relaxing it with the learned potential PET-OMat"}, "ground_state": {"method": "r²SCAN", "program": "dft", "energy_above_hull_meV_per_atom": 11, "magnetic_order": "none"}, "notes_on_the_results": {"notes": ["The free electrons' plasma energy is 2.91 eV (3.5 along a, 3.0 along b and 2.0 along c). The plasmon is given for light polarised along a, where the crystal conducts best. That polarisation's ε₁ first rises through zero at 0.75 eV, but with an ε₂ of 31 that is too damped to count as a plasmon. The lowest zero that is sharp, or has little loss, is the plasmon at 19.02 eV.", "For light polarised along a, the ε₂ of the transitions between bands is already over 1 at 0.3 eV, the lowest energy that is looked at, so no onset is given. A clear window, in which it stays under 1 just above the plasmon, is looked for only where the plasmon lies under 5 eV.", "At 633 nm, depending on the polarisation, it reflects 51% along a, 53% along b and 53% along c, a contrast of 2 points.", "The absorption of a small sphere of it in water has no strong, clear peak between 0.5 and 5 eV, but rises to 33 μm² per μm³ by 5 eV. The sphere's plasmon needs ε₁ near −3.5 and a small ε₂.", "From 3.28 eV to 4.58 eV, ε₁ is negative for one polarisation and positive for another, and that is the widest of several such stretches. But to count as hyperbolic it has to be larger in size than ε₂ in both, and no such range is 0.05 eV wide. Within that stretch it comes nearest at 3.48 eV, where ε is 7.0 + 20i along a, 3.6 + 18i along b and −1.6 + 20i along c."]}, "run_times": {"this_property": ["r²SCAN single point with independent-particle optics (6 atoms, 630 k-points, 315-point k-mesh for the optics, 67 bands, k·p interpolation between the k-points): 41 s on 4 vCPUs (AMD EPYC)."]}}